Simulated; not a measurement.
{"formula": "Fe(SeO3)2", "space_group": "P2_1/c", "property": "magnetic ordering temperature, exchange couplings and magnons", "method": {"name": "r²SCAN+U (U = 2.5 eV on Fe) fit to collinear orders' energies, with a classical Monte Carlo", "program": "The DFT code and UppASD 6.0.2", "known_error": "On oxides and fluorides with a U it was mostly too low, and came within a quarter of the measured ordering temperature for 7 of 9 in our first test but only 1 of 11 in a second, where it gave 0.1 to 2 times the measured one, and it was far too high for a ferromagnetic iodide."}, "notes": ["The couplings are from the energies of collinear orders, with the relaxed crystal held. 18 runs were made, in cells of up to 36 atoms. The k-meshes have 36 to 72 points.", "The Curie–Weiss temperature is much rougher than an ordering temperature, and can have the wrong sign where couplings compete.", "A coupling's neighbours are the number of such pairs that an atom of its first site has, on average.", "With the same couplings, quantum spins S would have mean-field and Curie–Weiss temperatures (S + 1)/S times as large as these classical ones.", "With a U the couplings and magnons may still be too strong. Classical spins order too low, which can hide that in the temperature.", "The remaining notes are on the crystal's structure and ground state.", "In our tests on oxides, the gap in r²SCAN with a U missed measured ones by 0.5 eV on average, and was about as often too wide as too narrow.", "r²SCAN+U can choose the wrong magnetic order, or give one to a crystal that really has none."], "caution": "Some of these results are doubtful; see the notes after them.", "values": {"curie_temperature_K": 57, "mean_field_temperature_K": 82, "curie_weiss_temperature_K": 82, "model_keeps_the_order": true, "magnon_bandwidth_meV": 23, "spin_wave_stiffness_meV_Å2": 45, "exchange_stiffness_pJ_per_m": 0.54, "mean_spins_with_what_they_induce_μB": {"Fe": 4.0}, "chief_couplings": [{"pair": "Fe–Fe", "distance_Å": 5.13, "neighbours": 2, "J_meV": -1.09}, {"pair": "Fe–Fe", "distance_Å": 5.72, "neighbours": 4, "J_meV": 4.25}, {"pair": "Fe–Fe", "distance_Å": 5.73, "neighbours": 4, "J_meV": 1.57}]}, "structure": {"cell": {"a": 5.129, "b": 6.736, "c": 9.28, "beta": 123.83}, "sites": [["Fe", "2a", 0, 0, 0], ["Se", "4e", 0.3167, 0.1722, 0.8079], ["O", "4e", 0.2083, 0.0903, 0.249], ["O", "4e", 0.2821, 0.7156, 0.5789], ["O", "4e", 0.2879, 0.1639, 0.9853]], "relaxed_in": "r²SCAN+U (U = 2.5 eV on Fe)", "starting_structure": "a guess, made by putting other elements into another crystal's structure, and relaxing or resizing it with learned potentials"}, "ground_state": {"method": "r²SCAN+U", "program": "dft", "energy_above_hull_meV_per_atom": 85, "magnetic_order": "ferromagnetic"}, "notes_on_the_results": {"notes": ["They are fitted to E = −Σ J e·e over pairs of unit vectors, so a positive J favours parallel spins. There are 7 couplings, out to 9.2 Å, which take in those of longer bonds. Of the couplings, 4 are too small to tell from none, and taken as none. The fit has no separate term for 2 bonds within that reach, the shortest at 8.47 Å, so their couplings are either missing or taken in by others. The fit misses the energies by 0.51 meV per spin, where those energies span 24 meV per spin. So large a misfit could hide weak couplings that matter, so the results are rough.", "All of one atom's couplings add up to: Fe +21.1 meV.", "In the model this order is stable against every small turn, so no spiral, canting or other order lies lower.", "The magnons are from linear spin-wave theory without anisotropy. Their stiffness is the geometric mean of three principal values that run from 14 to 96 meV Å².", "The remaining notes are on the crystal's structure and ground state.", "The gap depends on the magnetic order: on the k-points of the final runs in r²SCAN+U, an order with opposed spins at +3.5 meV per Fe has a gap about 0.4 eV wider than the given order's."]}, "run_times": {"this_property": ["r²SCAN+U single point, 18 runs (spin-polarised): from 11 s (18 atoms, 72 k-points) to 31 s (36 atoms, 40 k-points) on 16 vCPUs (AMD EPYC), summing to 6.7 min.", "UppASD, classical Heisenberg Monte Carlo temperature scan with the model's ground state and spin waves (2 spins and 10 couplings per cell, supercells of some thousands of spins): 15 s on 16 vCPUs (Intel Xeon).", "Together these used 1.8 vCPU-hours."]}}